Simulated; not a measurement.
{"step": "Ru(cymene)(tmm)* → Ru(cymene)* + tmm*", "covered_by": "O*, 8 in the cell, or 5.0 a nm²", "abbreviations": {"tmm": "trimethylenemethane, C4H6", "cymene": "p-cymene, C10H14"}, "face": "Ru(0001)", "about": "Part of a network of reactions for the thermal atomic layer deposition of Ru on itself. The slab was cut from the crystal at rev-vdW-DF2's lattice (a = 2.711, c = 4.276 Å), and is 6.4 Å thick, with its lowest 50% of atoms held. In rev-vdW-DF2's tests of this slab with Cl, CO and an adatom, a finer k-mesh than the energies' moved an energy of adsorption by up to 0.01 eV (0.5%), a wider cell (where the site was the same) by 0.01 eV (0.6%), and more held layers by 0.07 eV (3.3%), where the percentages are of those energies' mean size.", "method": "Plane-wave PAW DFT in our DFT code. rev-vdW-DF2 made the structures and vibrations, from starts that learned potentials proposed, and r²SCAN+rVV10, optB88-vdW and RPBE are single points on those structures. optB88-vdW is close kin to rev-vdW-DF2, so their agreement shows little. RPBE has no dispersion, so it binds large fragments too weakly, to the slab and to each other. A star marks what is adsorbed. Energies are electronic, with no zero-point energy unless they say so. PET-MAD ran with D3 dispersion. The slab is Ru100, with its lowest 50 atoms held, in a cell of 1.59 nm² by 25 Å, with a dipole correction. Its k-mesh is 2×2 shifted for structures and 3×3 shifted for energies, which are extrapolated from a Gaussian smearing of 0.2 eV. Each energy had a search for lower electronic states. rev-vdW-DF2's also tested for a magnet, and the other methods have spin only where it found one. In a bond or a structure the slab's atoms are marked (s) and the layer's (l), and z is from the slab's highest atom under the layer alone. Atoms count as bonded within 1.22 times the sum of their covalent radii plus 0.1 Å, and hollows of different stacking aren't told apart. Wavenumbers are with the slab held still, so by the reduced mass the stretch of a bond to one of its atoms is too low, by up to about half where that atom is much the lighter. The layer is held still too, so the stretch of a heavy atom's bond to one of its light atoms can be several times too low. The layer's copies are spectators, and whatever the equation names is added to them. Every structure has that same count, which stay whole on the slab but are arranged anew, and its energy is taken against the layer alone, as its own search arranged it, which needn't be the lowest way. What is added can squeeze the spectators into the rest of a small cell, which can cost more than on a wide face at this coverage. Only a metal atom that is added, bare or in a complex, may bond to spectators, and not if one of its ligands is their like. Any other bond to one counts as another species, and so as another step. Whether such a layer would form, or last at a process's temperature, isn't tested here. Each reactant and product is at its lowest found, in a cell of its own with the whole layer. But Ru(cymene)(tmm)* was sought by landing the free molecule, so a lower form may lie behind a barrier. A path may pass through such a form, and the values still count from the given one.", "the_layer_alone_in_rev-vdW-DF2": {"copies_by_their_bonds": {"O to 3 Ru": 8}}, "search": "The learned potential PET-MAD began 64 scans, tried tops in 80 further arrangements of the spectators, and refined the lowest. DFT tried 1 of its lowest paths, and a lower one may exist. Moves between sites, of the spectators too, are taken to be faster than the step.", "known_errors": ["Against 15 barriers of small molecules on Ru, Rh, Ir and NiAl, derived from measurements (three are those of functionals that match molecular beams, one of them RPBE), the mean absolute error was 0.41 eV (46% of the mean size) in rev-vdW-DF2, 0.50 (55%) in r²SCAN+rVV10, 0.35 (39%) in optB88-vdW and 0.16 (18%) in RPBE. On average rev-vdW-DF2 put the 7 from the gas 0.56 eV (77%) too low, the 5 splittings on the surface 0.29 eV (31%) too low and the 3 recombinations 0.28 eV (22%) too high. In rev-vdW-DF2, 29 differences between them of over 0.2 eV (0.87 on average) were 58% off, and 86% had the right sign. So rev-vdW-DF2 missed our pass mark (0.2 eV and 25%, with differences under 50% off and 85% right in sign). RPBE met it. Trends between faces are barely tested. No measured case had a halogen, a precursor or a large ligand, or was on Mo or a silicide.", "In all 26 whole reactions that were checked against tabulated enthalpies (of metal halides, carbonyls and RuO₄), all four methods put the way from the gaseous precursor to the film too far uphill, by a mean 1.6 to 1.9 eV a molecule (47% to 57% of the mean size). Their spread doesn't show this error, and how it's shared among the steps is unknown.", "That check is of clean faces. Among spectators only two values were checked, water's binding among O on Ru and CO's barrier to burning among O on Rh (with 0.44 of a layer, against the measured 0.5), and the mean absolute error was 0.18 eV (20% of the mean size) in rev-vdW-DF2, 0.33 (37%) in r²SCAN+rVV10, 0.18 (21%) in optB88-vdW and 0.27 (30%) in RPBE. These are too few for a pass.", "A lower arrangement may exist. A fragment that is no step's reactant has seldom had such a start.", "Of 161 random states and tops on covered faces, a search twice as long from another seed found one lower by over 0.1 eV for 29 (18%), by 1.12 eV at most, and only a higher one for 25. It found one for 1 of the 2 that had none.", "In 14 random cases with no spin in the narrower cells, VASP's r²SCAN+rVV10 gave the saddles' heights over their two ends within 0.008 eV of this program's on average (1.0% of their mean size), and 0.04 eV at worst."], "outcome": "On the lowest proposed path DFT couldn't converge this step's saddle, so the barrier is only an estimate, which may be too high or too low. The top is no stationary point: DFT relaxed it with its reacting coordinates held where PET-MAD's path was highest, and with springs on any other bond within the adsorbate that was about to part. ", "in_rev-vdW-DF2": {"apart": {"Ru(cymene)(tmm)*": "Ru to 2 Ru; C to 2 Ru; H to 1 Ru"}, "at_the_top": {"bonds_to_the_slab_Å": {"C2–Ru(s)": [2.17], "C9–Ru(s)": [2.17]}, "own_bonds_Å": {"Ru1–C2": 2.4, "C2–H3": 1.18, "Ru1–C5": 2.12, "C2–C5": 1.47, "C5–C6": 1.39, "Ru1–C9": 2.26, "C5–C9": 1.46, "C9–H11": 1.19, "Ru1–C16": 2.21, "C12–C16": 1.5, "Ru1–C17": 2.17, "C16–C17": 1.42, "Ru1–C19": 2.2, "C17–C19": 1.43, "Ru1–C21": 2.27, "C19–C21": 1.42, "C21–C22": 1.52, "C22–C24": 1.53, "C22–C28": 1.54, "Ru1–C32": 2.24, "C21–C32": 1.43, "Ru1–C34": 2.21, "C16–C34": 1.43, "C32–C34": 1.42}, "bader_charge_e": 0.34, "bader_charges_e": {"Ru1": 0.66, "C2": -0.24, "C5": -0.09, "C6": -0.06, "C9": -0.3, "C12": 0.03, "C16": -0.05, "C17": -0.08, "C19": -0.09, "C21": -0.06, "C22": 0.08, "C24": 0.02, "C28": 0.03, "C32": -0.09, "C34": -0.08}, "work_function_eV": {"the_layer_alone": 5.69, "with_it": 3.77}, "to_the_nearest_spectators_Å": ["H35–O(l) 2.33", "H26–O(l) 2.56", "H10–O(l) 2.61"]}}, "notes": ["The clean face's top is no saddle.", "The two faces' tops are bound in unlike ways, so their difference includes a change of path.", "In RPBE the reactant lies above the free molecule at this structure, so barriers and rates from that state mean little there."], "doubts": ["The barrier to getting through the layer from the gas has no estimate here, and may be what limits this step."], "run_times": ["a search for a fragment's layers with the learned potential PET-MAD (137 atoms): 3,325 s on 16 vCPUs (AMD EPYC).", "anneals by molecular dynamics, and relaxations with a learned potential, and not DFT (108 atoms): 91 s on one shared H100.", "relaxations with a learned potential, and not DFT (108 atoms): 1 s on one shared H100.", "rev-vdW-DF2 relaxation of a slab in our DFT code, 4 runs (108 atoms): 76 to 169 s each on 16 vCPUs (AMD EPYC).", "rev-vdW-DF2 single point on a slab in our DFT code, with a search for lower electronic states, 3 runs (108 atoms): 48 to 730 s each on 16 vCPUs (AMD EPYC).", "a search for a fragment's poses with the learned potential PET-MAD (135 atoms): 1,266 s on 16 vCPUs (AMD EPYC).", "a search for a step's saddles with the learned potential PET-MAD, 2 runs (135 to 143 atoms): 6,532 to 7,421 s each on 16 vCPUs (AMD EPYC, Intel Xeon).", "a search for a fragment's poses among spectators with the learned potential PET-MAD (143 atoms): 604 s on 16 vCPUs (AMD EPYC).", "rev-vdW-DF2 search for a saddle and its ends in our DFT code, with the learned potential PET-MAD choosing the steps (143 atoms): 37,581 s on 16 vCPUs (Intel Xeon).", "r²SCAN+rVV10 single point on a slab in our DFT code, with a search for lower electronic states, 2 runs (108 to 143 atoms): 403 to 660 s each on 16 vCPUs (AMD EPYC, Intel Xeon).", "optB88-vdW single point on a slab in our DFT code, with a search for lower electronic states, 2 runs (108 to 143 atoms): 111 to 301 s each on 16 vCPUs (AMD EPYC, Intel Xeon).", "RPBE single point on a slab in our DFT code, with a search for lower electronic states, 2 runs (108 to 143 atoms): 74 to 140 s each on 16 vCPUs (AMD EPYC, Intel Xeon).", "rev-vdW-DF2 single point on a slab in our DFT code, with a search for lower electronic states (143 atoms): 484 s on 32 vCPUs (Intel Xeon).", "a run of our DFT code that needed more memory, 6 runs (143 atoms): 616 to 6,081 s each on 16 vCPUs (Intel Xeon).", "rev-vdW-DF2 force constants of an adsorbate by finite differences in our DFT code, 6 runs (143 atoms): 1,265 to 7,513 s each on 32 vCPUs (AMD EPYC, Intel Xeon)."]}